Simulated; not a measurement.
{"formula": "KNa(BH4)2", "space_group": "R-3m", "property": "orbital make-up of the electronic states", "method": {"name": "r²SCAN, with Löwdin's projections of the states", "program": "our DFT code", "known_error": "In our tests on 61 crystals, our DFT code and VASP agreed within 0.05 eV on a centre and 1 point on a share nine times in ten, but another choice of orbitals often changes a share by 10 to 60% of itself, and typically moves a centre by 0.1 eV, or by 0.3 for an early metal's d and 0.7 for a metal's p."}, "notes": ["Our DFT code projects the states on free atoms' orbitals, made orthogonal by Löwdin's method, and our own script averages over energy, so counts and shares are approximate.", "A shell's centre is the mean energy of the middle 80% of its filled states, over all its element's atoms, and its marks are the means around their 10% and 90% points. Its count includes its share of the bonds, so a formally empty shell has one too.", "Energies are from the valence-band top, and states are counted down to −12 eV, or −17 for K 3p and B 2p. A shell may have gaps between its marks, so its centre is a mean and needn't be a level. Weight in a distant band can pull a mark far out, and the centre too.", "The shares of the highest filled and the lowest empty state are means over any states that are degenerate with them. Those within 0.3 eV can differ, since a flatter band nearby can outweigh that state.", "The remaining notes are on the crystal's structure and ground state.", "The gap in r²SCAN is typically 20 to 30% too narrow, by our tests."], "caution": "Some of these results are doubtful; see the notes after them.", "values": {"filled_shells": {"K 3p": {"electrons_per_atom": 6.0, "centre_eV": -10.94, "lower_mark_eV": -11.0, "upper_mark_eV": -10.9}, "B 2p": {"electrons_per_atom": 2.9, "centre_eV": -0.81, "lower_mark_eV": -1.6, "upper_mark_eV": -0.2}, "H 1s": {"electrons_per_atom": 1.0, "centre_eV": -1.99, "lower_mark_eV": -6.2, "upper_mark_eV": -0.2}}, "shares_within_0.3_eV_of_the_valence_band_top_percent": {"H 1s": 52, "B 2p": 47, "the rest": 1}, "shares_within_0.3_eV_of_the_conduction_band_bottom_percent": {"B 2p": 28, "H 1s": 23, "the rest": 48}, "shares_of_the_highest_filled_state_percent": {"H 1s": 53, "B 2p": 45, "the rest": 2}, "shares_of_the_lowest_empty_state_percent": {"B 2p": 35, "H 1s": 24, "the rest": 41}}, "structure": {"cell": {"a": 4.587, "c": 20.235}, "sites": [["K", "3a", 0, 0, 0], ["Na", "3b", 0, 0, 0.5], ["B", "6c", 0, 0, 0.2384], ["H", "6c", 0, 0, 0.1782], ["H", "18h", 0.1447, 0.8553, 0.2592]], "relaxed_in": "r²SCAN", "starting_structure": "a calculated one from the Materials Project"}, "ground_state": {"method": "r²SCAN", "program": "our DFT code", "energy_above_hull_meV_per_atom": 1, "magnetic_order": "none"}, "notes_on_the_results": {"notes": ["The highest energy at which K 3p holds most of the states is −10.86 eV, and the next band begins 4.00 eV above that.", "The rest of the states lies in shells that aren't named, such as most elements' outer s, or in no orbital, as between the atoms. At the conduction-band bottom it is so large that the named shells are a poor description. Most metals' empty p shells aren't projected on, so their neighbours' counts and shares take in part of that weight.", "The remaining notes are on the crystal's structure and ground state.", "Only estimates put some other structures of this formula higher, so one may still be lower. They rest on stored DFT results in our DFT code's r²SCAN+rVV10, shifted by a fit to the scale of our DFT code's r²SCAN. Only the shift depends on structures that a learned potential relaxed."]}, "run_times": {"this_property": ["Our DFT code, r²SCAN single point with density of states (12 atoms, 7×7×7 k-mesh, 14×14×14 k-mesh for the density of states): 4 s on 16 vCPUs (AMD EPYC)."]}}